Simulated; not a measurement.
{"formula": "B2F4", "space_group": "P2_1/c", "property": "spin–orbit splittings at the band edges", "method": {"name": "r²SCAN with spin–orbit coupling", "program": "dft", "known_error": "In our tests on 11 semiconductors with no atom heavier than tellurium, r²SCAN's split-off energies were typically 5% under the measured ones (in Carrier and Wei, arXiv:cond-mat/0403409), while its gaps are usually too narrow, and its spin splittings have had only one test against measurement (Sakano et al., arXiv:1205.3005)."}, "notes": ["The bands, and so the gap, were made self-consistent with spin–orbit coupling, with no atom moved.", "The crystal has an inversion, which with time reversal keeps every level twofold, so no band's spins are split.", "Coordinates of k are in the reciprocal axes of the conventional cell.", "The remaining notes are on the crystal's structure and ground state.", "In a crystal of molecules, the gap in r²SCAN+rVV10 was typically 35 to 45% narrower than by G₀W₀ in our tests."], "caution": "The crystal's structure or ground state is in some doubt; see the notes after the results.", "values": {"r²SCAN_gap_without_the_coupling_eV": 5.25, "r²SCAN_gap_with_the_coupling_eV": 5.25, "valence_top_at": "near k = (0.28, 0, 0.28)", "conduction_bottom_at": "Γ", "valence_spin_splitting_meV": 0, "valence_spin_splitting_coefficient_α_eV_Å": 0, "conduction_spin_splitting_meV": 0, "conduction_spin_splitting_coefficient_α_eV_Å": 0}, "structure": {"cell": {"a": 4.538, "b": 5.493, "c": 6.409, "beta": 116.88}, "sites": [["B", "4e", 0.147, 0.0321, 0.1399], ["F", "4e", 0.1056, -0.0302, 0.3246], ["F", "4e", 0.425, 0.1448, 0.1811]], "relaxed_in": "r²SCAN+rVV10", "starting_structure": "a measured one from the Crystallography Open Database"}, "ground_state": {"method": "r²SCAN+rVV10", "program": "dft", "energy_above_hull_meV_per_atom": 137, "magnetic_order": "none"}, "notes_on_the_results": {"notes": ["Without the coupling, neither edge is a threefold level that lies clear of the other bands, so no split-off energy is given.", "The remaining notes are on the crystal's structure and ground state.", "The crystal's relaxation moved far from the starting structure.", "Its volume ends 16% smaller and its cell's b ends 16% shorter than in the measured structure from which it began. The calculation leaves out thermal and zero-point expansion."]}, "run_times": {"this_property": ["r²SCAN single point, 2 runs (12 atoms): 5 s (60 k-points) and 11 s (280 k-points) on 4 vCPUs (AMD EPYC).", "r²SCAN single point with band energies (12 atoms, 60 k-points, bands at 145 k-points): 6 s on 16 vCPUs (AMD EPYC).", "r²SCAN single point with band energies (12 atoms, 60 k-points, bands at 30 k-points): 8 s on 4 vCPUs (AMD EPYC).", "r²SCAN+SOC single point with band energies (12 atoms, 60 k-points, with a search for the band edges over many further k-points): 6 s on 16 vCPUs (AMD EPYC).", "Together these used 4.8 vCPU-minutes."]}}